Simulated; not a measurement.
{"formula": "La2TiPd3As4", "space_group": "P-4m2", "property": "orbital make-up of the electronic states", "method": {"name": "r²SCAN, with Löwdin's projections of the states", "program": "our DFT code", "known_error": "In our tests on 61 crystals, our DFT code and VASP agreed within 0.05 eV on a centre and 1 point on a share nine times in ten, but another choice of orbitals often changes a share by 10 to 60% of itself, and typically moves a centre by 0.1 eV, or by 0.3 for an early metal's d and 0.7 for a metal's p."}, "notes": ["Our DFT code projects the states on free atoms' orbitals, made orthogonal by Löwdin's method, and our own script averages over energy, so counts and shares are approximate.", "A shell's centre is the mean energy of the middle 80% of its filled states, over all its element's atoms, and its marks are the means around their 10% and 90% points. Its count includes its share of the bonds, so a formally empty shell has one too.", "Energies are from the Fermi level, and states are counted down to −12 eV, or −17 for La 5d, Ti 3d, As 4s and As 4p. A shell may have gaps between its marks, so its centre is a mean and needn't be a level. Weight in a distant band can pull a mark far out, and the centre too.", "Densities of states are of both spins, and are converged to about 5%, except beside narrow peaks and in dips. Those at the Fermi level are averaged over about 0.1 eV, so beside a steep edge they take in its tail.", "The rest of the states lies in shells that aren't named, such as most elements' outer s, or in no orbital, as between the atoms. Most metals' empty p shells aren't projected on, so their neighbours' counts and shares take in part of that weight.", "The d shell of La is wide enough to take in part of the neighbours' states, so its weight in the filled states and at the Fermi level can be too high.", "The f shell of La is empty in the free atom, so its count is mixed in from other states, and its weight in the filled states and at the Fermi level depends much on the projection.", "The remaining notes are on the crystal's structure and ground state.", "r²SCAN can give a metal moments that are too large, or that the real one lacks, and can choose the wrong order."], "caution": "The crystal's structure or ground state is in some doubt; see the notes after the results.", "structure": {"cell": {"a": 4.416, "c": 10.293}, "sites": [["La", "2g", 0, 0.5, 0.2679], ["Ti", "1a", 0, 0, 0], ["Pd", "1b", 0.5, 0.5, 0], ["Pd", "2g", 0, 0.5, 0.6198], ["As", "1c", 0.5, 0.5, 0.5], ["As", "1d", 0, 0, 0.5], ["As", "2g", 0, 0.5, 0.865]], "relaxed_in": "r²SCAN", "starting_structure": "a calculated one from the Alexandria database"}, "values": {"filled_shells": {"La 5d": {"electrons_per_atom": 2.1, "centre_eV": -3.07, "lower_mark_eV": null, "upper_mark_eV": -0.6}, "La 4f": {"electrons_per_atom": 0.2, "centre_eV": -2.04, "lower_mark_eV": -5.2, "upper_mark_eV": -0.3}, "Ti 3d": {"electrons_per_atom": 2.9, "centre_eV": -1.74, "lower_mark_eV": -5.1, "upper_mark_eV": -0.2}, "Pd 4d": {"electrons_per_atom": 9.2, "centre_eV": -3.79, "lower_mark_eV": -5.5, "upper_mark_eV": -1.9}, "As 4s": {"electrons_per_atom": 1.6, "centre_eV": -11.7, "lower_mark_eV": -12.7, "upper_mark_eV": -6.2}, "As 4p": {"electrons_per_atom": 3.6, "centre_eV": -3.94, "lower_mark_eV": -6.1, "upper_mark_eV": -1.3}}, "states_at_the_fermi_level_per_eV_per_atom": 0.43, "mean_states_per_eV_per_atom_in_ranges_from_the_fermi_level": {"−1.5 to 0 eV": 0.44, "−0.3 to 0 eV": 0.42, "0 to 0.3 eV": 0.52, "0 to 1.5 eV": 0.7}, "shares_at_the_fermi_level_percent": {"Ti 3d": 32, "As 4p": 20, "La 5d": 19, "Pd 4d": 15, "La 4f": 4, "As 4s": 3, "the rest": 6}, "states_at_the_fermi_level_per_eV_per_atom_of_its_element": {"La 5d": 0.42, "La 4f": 0.093, "Ti 3d": 1.4, "Pd 4d": 0.21, "As 4s": 0.037, "As 4p": 0.21}}, "ground_state": {"method": "r²SCAN", "program": "our DFT code", "energy_above_hull_meV_per_atom": 111, "magnetic_order": "ferromagnetic", "kind_of_order_is_decided_in_this_method": false}, "notes_on_the_results": {"notes": ["Part of La 5d lies far down, among the s bands, which pull its lower mark down to −8.9 eV, so that isn't given as a value.", "Within 1.5 eV of the Fermi level the density of states, per eV and atom and averaged over about 0.1 eV, is highest (1.17) at the upper end of that range. Within 1.5 eV of the Fermi level it is lowest (0.26) at −0.60 eV.", "The remaining notes are on the crystal's structure and ground state.", "The magnetic order is undecided, since the lowest states are too close to rank with confidence."]}, "run_times": {"this_property": ["Our DFT code, r²SCAN single point with density of states (10 atoms, 256 k-points, 1,575-point k-mesh for the density of states, spin-polarised): 73 s on 16 vCPUs (AMD EPYC)."]}}